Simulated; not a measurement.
{"formula": "YMnAlS4", "space_group": "Imma", "property": "magnetic ordering temperature, exchange couplings and magnons", "method": {"name": "r²SCAN fit to collinear orders' energies, with a classical Monte Carlo", "program": "The DFT code and UppASD 6.0.2", "known_error": "On insulators in our tests, it came within a quarter of the measured ordering temperature for 8 of 17, and was mostly too high."}, "notes": ["These values belong to the calculated collinear order, which may well not be the real one, and another order would have others.", "The couplings are from the energies of collinear orders, with the relaxed crystal held. 14 runs were made, in cells of up to 28 atoms. The k-meshes have 32 to 64 points.", "The Curie–Weiss temperature is much rougher than an ordering temperature, and can have the wrong sign where couplings compete.", "With the same couplings, quantum spins S would have mean-field and Curie–Weiss temperatures (S + 1)/S times as large as these classical ones.", "For Cr, Mn, Fe and Ni, r²SCAN's couplings are about 1.2 to 2.2 times too strong (judging by Alaei et al., arXiv:2504.15764). Classical spins order too low, which partly hides that in the temperature.", "The remaining notes are on the crystal's structure and ground state.", "r²SCAN can choose the wrong magnetic order, or give one to a crystal that really has none."], "caution": "Some of these results are doubtful; see the notes after them.", "values": {"neel_temperature_K": null}, "structure": {"cell": {"a": 7.486, "b": 7.561, "c": 10.574}, "sites": [["Y", "4a", 0, 0, 0], ["Mn", "4c", 0.25, 0.25, 0.25], ["Al", "4e", 0, 0.25, 0.6299], ["S", "8h", 0, 0.0072, 0.256], ["S", "8i", 0.2425, 0.25, 0.4971]], "relaxed_in": "r²SCAN", "starting_structure": "a calculated one from the Alexandria database"}, "ground_state": {"method": "r²SCAN", "program": "dft", "energy_above_hull_meV_per_atom": 75, "magnetic_order": "antiferromagnetic"}, "notes_on_the_results": {"notes": ["The fit is too poor for any of the figures below to be given as a value. Such a misfit comes from couplings of more than two spins, from orbitals that are filled differently in different orders, or from longer couplings than could be fitted.", "They are fitted to E = −Σ J e·e over pairs of unit vectors, so a positive J favours parallel spins. There are 6 couplings, out to 7.6 Å, which take in those of longer bonds. Of the couplings, 1 is too small to tell from none, and taken as none. The fit misses the energies by 1.0 meV per spin, where those energies span 14 meV per spin. The spins are Mn 5.0 μB, by the orders' net moments.", "The chief couplings in meV, each with the first atom's number of such neighbours and how their spins lie: Mn–Mn −0.94 (2 at 3.74 Å, opposed), −0.55 (4 at 6.50 Å, parallel), −1.86 (4 at 7.50 Å, opposed), −1.01 (4 at 7.50 Å, opposed), −1.66 (2 at 7.56 Å, parallel).", "All of one atom's couplings add up to: Mn +7.84 meV. In such a sum each counts as positive where it favours this order. In the model, parallel spins lie 13 meV per spin above this order, with the structure held.", "Cooled in UppASD, the model ends in another collinear order, 0.32 meV per spin below this order. That gain is 7.6% of the cooled state's energy. In that state the Mn–Mn pairs at 3.74 Å that are opposed in this order have a mean cosine of +1.00, and the Mn–Mn pairs at 6.50 Å that are parallel in this order have a mean cosine of −1.00. The gain is under twice what the fit misses its own energies by, so it doesn't show which state is really lower.", "In a classical Monte Carlo (UppASD) the cooled state orders at 20 K, against 33 K in mean field. That state isn't the collinear order that was calculated. In one direction the order has next to no stiffness, so the Monte Carlo's figure depends much on the shape of the sample that was simulated, and isn't given as a value. The Curie–Weiss temperature is −73 K for these classical spins.", "The remaining notes are on the crystal's structure and ground state.", "Without a U, the gap in r²SCAN of a compound with moments on an open d shell can be several times too narrow."]}, "run_times": {"this_property": ["r²SCAN single point, 12 runs (28 atoms, spin-polarised): from 13 s to 21 s (both of those: 32 k-points) on 16 vCPUs (AMD EPYC), summing to 3.3 min.", "r²SCAN single point, 2 runs (14 atoms, 4×4×4 k-mesh, spin-polarised): 17 to 20 s each on 4 vCPUs (AMD EPYC).", "UppASD, classical Heisenberg Monte Carlo temperature scan with the model's ground state (4 spins and 32 couplings per cell, supercells of some thousands of spins): 44 s on 16 vCPUs (AMD EPYC).", "Together these used 67 vCPU-minutes."]}}